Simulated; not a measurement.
{"what": "Modifying a surface, as before an etch: added HCl, on AlN(0001), with OH on three in four of the top Al atoms and H₂O on the rest", "coverage": "1 HCl molecule in the cell, which is 1.0 per nm², or 1/12 for each (1×1) cell of the unreconstructed face", "series": "The coverage changes, through 1, 2, 4, 6 and 8 in the cell.", "method": "Plane-wave PAW DFT in our DFT code, with a smooth cutoff centred on 570 eV, a Γ-centred 2×2 mesh, a dipole correction, and Gaussian smearing of 0.02 eV, extrapolated to zero. Slabs and gases were relaxed in r²SCAN+rVV10. RPBE, rev-vdW-DF2 and HSE06 are single points on the r²SCAN+rVV10 structures and lattice, and of those only rev-vdW-DF2 has dispersion. The cell keeps the untreated lattice, so a modified layer can be strained. Energies have no zero-point, thermal or spin–orbit terms, and none is a barrier. Each slab's energy had a search for lower electronic states, spin-polarised ones included (a lighter one in HSE06). Each gas is the lowest of a few shapes, in each functional's own lowest spin, which needn't be the measured ground state.", "starting_surface": "Al₄₈H₂₄N₄₈O₁₂, over 100.1 Å². The slab was cut from the bulk crystal, with 4 bilayers, and H on three in four of the back's N atoms, which fills its bands. The lowest 2 bilayers and those H are held. The top's arrangement is the lowest in DFT of several that annealing with the learned potential PET-MAD-S proposed. The slab is undoped, so the field of the crystal's spontaneous polarisation isn't screened by carriers. Its lowest empty level lies at its back, which narrows its gap and can take an adsorbate's electron.", "search": "Basin hopping with short anneals, on the learned potentials PET-MAD-XS and PET-MAD-S (1.6), which have no spin, tried 3,531 structures, with the added atoms on the surface, in its bonds and beneath it. The lowest structures at a neighbouring coverage (after a further search) and with other added elements were also tried here, first on a learned potential. The structure shown was missed by this coverage's own search, and found by a further search from a neighbouring coverage's lowest. The surface's own atoms could move, but none was added or lost. A structure didn't count if a molecule had come off (but for a hydride that hydrogen bonds hold), if two like added atoms had bonded, if one lay among the held atoms, or if it stood over 6 Å above the starting top. DFT calculated 20 of them and relaxed 19, with PET-MAD-S choosing the optimiser's steps. The lowest in this cell needn't be the real surface's form, nor one that it can reach.", "known_errors": "This surface's values haven't been checked against measurements. On elemental metals, r²SCAN+rVV10 overbound 14 measured adatoms by a mean 12% of their bonds (0.41 eV), and RPBE erred by 5%. Against nine measured enthalpies of reactions among main-group gases, the bare electronic energies were off by a mean 2% (0.16 eV) in r²SCAN+rVV10, 8% in RPBE, 5% in rev-vdW-DF2 and 2% in HSE06. Against four of tungsten's fluorides, which also lack spin–orbit coupling, r²SCAN+rVV10 overbound by a mean 7% (0.9 eV). Removal energies haven't been checked against measurements, and aren't etch rates. They can jump by several eV between coverages, with how well the hole heals. Of about 1,600 whose remaining atoms another calculation also reached, a fifth were over 10% lower with the rest in its lowest known form. RPBE's removal energies can be far below the others'. In one test each on Si, TiN and HfO₂, relaxing the slabs in RPBE at its own volume raised them by 1, 5 and 19% (up to 0.65 eV), which closed under a fifth of that difference. A second search, twice as hard and from another seed, ended over 0.05 eV a cell above or below the first in 3 of 78 plain overlayers, and in 33 of 76 rebuilt layers. Those 33 differed by a median 3% of the mean reaction energy (0.04 eV), and four by over 10%. On the same structures and one k-point, VASP differed from our DFT code by a mean 0.7% in both 173 reaction energies (0.01 eV) and 100 removal energies (0.03 eV). Lower structures can still have been missed. A rebuilt layer's shift of levels depends on the structure that its search ended in, which all the methods share. In 76 such layers a second search moved it by a mean 22% (0.24 eV) in r²SCAN+rVV10, and by up to 2 eV, with a change of sign. It moved 78 plain overlayers' shifts by a mean 4%, and seven of those by 0.05 to 0.5 eV.", "lowest_structure_in_r²SCAN+rVV10": "Back bonds broken in the cell: 3. Added atoms that lie beneath a neighbour, other than H on N, O or a halogen: 0. Atoms other than H, N, O, S and halogens that lie over 1.2 Å from the starting places that they best match: 1 Al (up to 4.7 Å; 1 lifted by over 1.5 Å, and at most 2.8). Still whole: 0 of the 1 HCl. New bonds to the starting surface's terminal groups aren't counted, though those can take part. The starting surface had 2 H₂O more.", "reaction_energies_eV (negative is downhill)": [{"reaction": "HCl(g) → HCl(surface, split or whole)", "methods_on_its_sign": "they agree, but in r²SCAN+rVV10 the starting surface's own lower form could account for its being downhill"}], "taking_off_an_atom": {"about": "The energy to take one atom of the surface into the gas, alone or with ligands from within 5 Å. PET-MAD-S ranked up to 12 unlike atoms that have enough within that reach, mostly with only their own and the nearest others, and DFT relaxed what the easiest of those left behind. That had no further search, so each value is an upper bound on its reaction's energy in this cell. A lone atom was taken from a modified site. Bonds and moves are net changes, since a like atom can drop into the hole. Only these products were tried.", "from_this_surface": [{"leaves_as": "NH₃(g)", "its_unpaired_electrons_in_r²SCAN+rVV10": 0, "energy_eV": {"RPBE": 0.5, "rev-vdW-DF2": 0.96, "HSE06": 0.91}, "methods_on_the_sign": "they agree", "bonds_cut": {"Al–N": 4, "O–H": 3}, "net_bonds_gained_by_the_rest": {"Al–O": 5}, "its_ligands": "It had none of its 3 ligands, and took 3 from other atoms.", "atoms_tried": 12, "largest_move_of_the_rest_Å": 3.28}]}, "the_modified_layer": {"about": "All in r²SCAN+rVV10, as means over each group. For the surface's own atoms, two numbers are the values before and after the modification. Bonds are judged by distance. A back bond joins two of the starting surface's atoms, other than H and terminal groups, and counts as broken once it's 25% longer or another atom has gone into it. ICOHP (more negative for a stronger covalent bond, and not a bond energy) and the bond order ICOBI come from our DFT code's own, still provisional projection, and compare only between bonds of the same elements. Bader's charges are left out where their basins are in doubt. Löwdin's depend on the projection, and show only trends. The starting surface already has atoms like the added ones, so which count as added, here and in the structure, goes only by matching their places, and differs from the net change. That also counts any contact that has only slipped across our limit for a bond, with hardly a move.", "added_atoms": [{"atoms": "1 Cl, bonded to 1 Al", "height_over_those_Å": 1.88, "Bader_charge_e": -0.84, "Löwdin_charge_e": -0.37, "Cl–Al": {"length_Å": 2.145, "ICOHP_eV": -7.15, "ICOBI": 0.84}}, {"atoms": "1 H, bonded to 1 N", "height_over_those_Å": 0.47, "Bader_charge_e": 0.32, "Löwdin_charge_e": 0.27, "H–N": {"length_Å": 1.015, "ICOHP_eV": -9.53, "ICOBI": 0.86}}], "net_change_in_the_count_of_H_atoms, by_their_bonds_to_atoms_other_than_H": {"H on N": 3, "H on O": -2}, "lowest_and_highest_added_atom_over_the_starting_top_Å": [-2.47, 2.27], "mean_distance_to_the_nearest_like_added_atom_Å": {"H": 10.75, "Cl": 10.75}, "the_surface's_atoms": [{"atoms": "1 lifted Al, bonded to 1 Cl of the added atoms", "rise_Å": 2.79, "Bader_charge_e": [2.52, 2.58], "change_of_Löwdin_charge_e": 0.09, "back_bonds_an_atom": {"before": 3.0, "kept": 0.0, "broken": 3.0}}, {"atoms": "1 N, bonded to 1 H of the added atoms", "rise_Å": 0.01, "Bader_charge_e": [-2.49, -2.0], "change_of_Löwdin_charge_e": 0.11, "back_bonds_an_atom": {"before": 4.0, "kept": 3.0, "broken": 1.0}, "kept_back_bonds": {"to": "Al", "length_Å": [1.89, 1.901], "ICOHP_eV": [-5.66, -5.46], "ICOBI": [0.602, 0.567]}}], "broken_back_bonds_in_the_cell": 3}, "levels_eV": {"about": "The edges are the highest filled and lowest empty levels on the mesh, from the vacuum over the top face. The whole slab's are often states of its untreated back, so the upper half's take only levels with a third or more of their weight above about the starting slab's middle, and can jump by 1 eV or more as a level crosses that share. They are a thin slab's, which may be surface states, and aren't the bulk's ionisation energy or electron affinity.", "edges": {"r²SCAN+rVV10": {"before": {"whole_slab": [-6.9, -3.38], "upper_half": [-6.9, -1.67]}, "after": {"whole_slab": [-7.3, -4.18], "upper_half": [-7.3, -2.45]}}, "HSE06": {"before": {"whole_slab": [-7.54, -3.5], "upper_half": [-7.54, -1.61]}, "after": {"whole_slab": [-8.14, -4.32], "upper_half": [-8.14, -2.34]}}}, "rise_of_the_vacuum_level_over_the_held_atoms'_potential": {"RPBE": 0.79, "rev-vdW-DF2": 0.76, "HSE06": 0.81}}, "other_structures": {"others_that_r²SCAN+rVV10_relaxed_to_within_0.01_to_0.2_eV_a_cell": 3, "some_with_other_sites_or_bonds (which needn't be the next lowest)": [{"r²SCAN+rVV10_energy_above_this_one_eV_a_cell": 0.06, "added_atoms": "1 Cl bonded to 1 Al; 1 H bonded to 1 O. Broken bonds of the surface's own: 3."}, {"r²SCAN+rVV10_energy_above_this_one_eV_a_cell": 0.68, "added_atoms": "1 Cl bonded to 1 Al; 1 H bonded to 1 O. Broken bonds of the surface's own: 0."}, {"r²SCAN+rVV10_energy_above_this_one_eV_a_cell": 0.92, "added_atoms": "1 Cl held by hydrogen bonds alone; 1 H bonded to 1 O. Broken bonds of the surface's own: 0."}]}, "structure": {"about": "Relaxed in r²SCAN+rVV10, in Cartesian Å, and without its 57 deepest atoms.", "cell": [[10.752, 0.0, 0.0], [-5.376, 9.311, 0.0], [0.0, 0.0, 31.0]], "added": ["Cl -2.55 5.97 15.64", "H 1.28 0.89 10.90"], "others": ["H 0.32 5.55 15.30", "O 0.18 6.15 14.56", "H 0.99 6.11 13.88", "Al -1.54 6.20 13.76", "H 4.15 4.84 13.42", "H 6.74 6.39 13.40", "H 9.20 1.76 13.37", "H 6.64 3.45 13.29", "H 3.80 2.03 13.28", "H 1.11 2.54 13.27", "H 4.33 8.63 13.26", "H 6.33 0.66 13.20", "H 2.68 6.80 13.13", "H -0.07 8.11 13.10", "H -2.03 4.05 12.95", "O 4.55 1.58 12.86", "O 4.33 7.75 12.85", "O 1.91 2.89 12.85", "O 1.96 6.20 12.84", "O -0.79 1.51 12.84", "O -3.24 6.43 12.82", "O 1.36 9.18 12.81", "O -1.24 4.68 12.80", "O 7.42 3.17 12.80", "O 4.86 4.74 12.79", "O -0.86 7.59 12.79", "Al 1.82 3.14 11.15", "Al 4.53 1.62 11.14", "Al 4.39 7.74 11.12", "Al 9.79 1.55 11.11", "Al 1.74 9.31 11.10", "Al 4.51 4.67 11.09", "Al 1.82 6.20 11.08", "Al -3.55 6.16 11.07", "Al 7.18 3.10 11.05", "Al -0.91 4.64 11.02", "Al -0.84 7.71 11.00", "H 2.84 0.00 10.92", "H -4.11 8.43 10.90", "N 0.88 4.66 10.50", "N 8.92 0.00 10.47", "N 3.58 3.13 10.47", "N 6.19 7.64 10.46", "N 6.28 1.57 10.45", "N 3.73 0.01 10.44", "N 6.30 4.65 10.44", "N 3.59 6.19 10.44", "N 0.82 1.66 10.44", "N 8.96 3.10 10.43", "N 0.92 7.73 10.42", "N -1.79 6.21 10.42", "Al 0.90 4.66 8.59", "Al 3.58 3.11 8.59", "Al 3.57 9.31 8.59", "Al 6.27 1.55 8.57", "Al 3.59 6.20 8.57", "Al 6.28 4.65 8.57", "Al 0.91 7.75 8.56", "Al 0.89 1.56 8.56", "Al 8.96 3.10 8.56", "Al 6.26 7.76 8.56", "Al 3.59 0.01 8.55", "Al -1.79 6.21 8.55", "N 1.79 0.00 7.98", "N 1.79 3.10 7.96", "N -0.89 4.65 7.96", "N 4.48 7.76 7.96", "N 4.48 1.56 7.95", "N -0.89 7.76 7.95", "N 4.49 4.65 7.95", "N 1.79 6.20 7.95", "N 9.86 1.54 7.95", "N 7.16 6.21 7.95", "N 1.79 9.31 7.95", "N 7.17 3.11 7.94"]}, "run_times": ["r²SCAN+rVV10 relaxation of the starting surface in our DFT code, with other functionals' single points (132 atoms): 369 s on 16 vCPUs (AMD EPYC).", "r²SCAN+rVV10 relaxations of a gas in our DFT code, with other functionals' single points, 2 runs (2 to 4 atoms): 56 to 291 s each on 8 vCPUs (AMD EPYC).", "r²SCAN+rVV10 relaxations with the treatment undone, in our DFT code (132 atoms): 114 s on 16 vCPUs (Intel Xeon 6975P-C).", "HSE06 single points in our DFT code, from r²SCAN+rVV10's states, 2 runs (132 to 134 atoms): 39 to 49 s each on one H100.", "basin hopping on the learned potentials PET-MAD-XS and PET-MAD-S (1.6), 3 runs (134 atoms): 1,621 to 2,311 s each on 16 vCPUs (AMD EPYC, Intel Xeon).", "r²SCAN+rVV10 relaxations of a coverage's candidates in our DFT code, with other functionals' single points, 2 runs (134 atoms): 923 to 1,699 s each on 16 vCPUs (AMD EPYC, AMD EPYC 9755).", "relaxations with a learned potential, and not DFT, 3 runs (134 atoms): 2 to 4 s each on one shared H100.", "r²SCAN+rVV10 relaxations of the surfaces that products leave behind, in our DFT code, with other functionals' single points (130 atoms): 470 s on 16 vCPUs (AMD EPYC)."]}